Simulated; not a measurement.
{"formula": "WOF4", "space_group": "I4", "property": "band gap under pressure", "method": {"name": "r²SCAN+rVV10, from cells of slightly less and more volume with the shape and atoms relaxed, at 0 K", "program": "dft", "known_error": "In our tests of r²SCAN on nine mostly stiff crystals without moments, the gap's dE/d ln V was on average 1.0 eV from the measured one and its dE/dP 7 meV per GPa, though a soft crystal's error per GPa can be many times that."}, "notes": ["Its molecules, chains or layers are only weakly bound to one another, so the modulus, and any slope per GPa, is rough.", "The slopes leave out spin–orbit coupling, which can change them.", "The remaining notes are on the crystal's structure and ground state.", "In a wide-gap oxide of Ti, V, Nb, Ta, Mo or W, the gap in r²SCAN+rVV10 is typically 0 to 15% below the measured edge of absorption, by our tests.", "With spin–orbit coupling a gap in r²SCAN+rVV10 is usually too narrow, so it needn't be nearer the real one than the gap without."], "caution": "Some of these results are doubtful; see the notes after them.", "values": {"gap_slope_with_pressure_meV_per_GPa": -54.3, "gap_slope_with_log_volume_eV": 1.08, "least_direct_gap_slope_with_log_volume_eV": 0.49, "hydrostatic_bulk_modulus_GPa": 19.9}, "structure": {"cell": {"a": 6.317, "c": 3.955}, "sites": [["W", "2a", 0, 0, 0], ["O", "2a", 0, 0, 0.4346], ["F", "8c", 0.0857, 0.2746, 0.9186]], "relaxed_in": "r²SCAN+rVV10", "starting_structure": "a calculated one from the Materials Project"}, "ground_state": {"method": "r²SCAN+rVV10", "program": "dft", "energy_above_hull_meV_per_atom": 0, "band_gap_eV": 5.0, "band_gap_with_spin_orbit_eV": 4.87, "magnetic_order": "none"}, "notes_on_the_results": {"notes": ["With 2% less and more volume (steps of 0.02 in ln V), and the shape and atoms relaxed, the pressure changes by +0.43 and −0.36 GPa, which is a bulk modulus of 19.9 GPa. Each 1% of volume changes a by 0.46% and c by 0.07%.", "The r²SCAN+rVV10 gap changes by −22 meV when squeezed and by +21 meV when stretched, so dE/d ln V is 1.08 eV and dE/dP is −54.3 meV per GPa.", "The least direct gap changes by −10 meV when squeezed and by +9 meV when stretched, so its dE/d ln V is 0.49 eV and its dE/dP is −24.5 meV per GPa.", "A slope of under 1 eV in the volume is within the method's error, so even its sign is unsure."]}, "run_times": {"this_property": ["r²SCAN+rVV10 relaxation in a fixed cell, 5 runs (6 atoms, 500 k-points): from 5 s (3 steps) to 12 s (6 steps) on 16 vCPUs (AMD EPYC), summing to 38 s.", "r²SCAN+rVV10 single point with band energies, 3 runs (6 atoms, 108 k-points, bands at 45 k-points): 7 to 9 s each on 4 vCPUs (AMD EPYC), summing to 24 s.", "Together these used 12 vCPU-minutes."]}}